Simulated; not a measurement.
{"material": "amorphous Ta₀.₉La₀.₁O₁.₇₅N₀.₄₄ on 4H-SiC", "family": "amorphous insulators on GaN and silicon carbide", "design": {"channel": "4H-SiC", "host": "Ta", "guest": "La", "share": 0.1, "nitrogen": 0.2}, "what": "one cell of amorphous Ta₀.₉La₀.₁O₁.₇₅N₀.₄₄", "formula": "La3Ta28N13O55", "method": "Quenched from the melt with the learned potential PET-MAD, which also gave the vibrations, and relaxed with its cell in r²SCAN (our DFT code). The gap with vibrations is from one snapshot, so its difference from the gap at rest is noisy. A gap is at Γ. It passes over one filled level for every 20 anions, and up to as many empty ones that are spread over fewer than ten atoms. The optical permittivity is from r²SCAN in VASP.", "check_against_measurements": {"summary": "Barriers for holes were compared with 18 photoemission values from three groups, mostly of simple oxides on GaN. A change of insulator within one group's values was 0.63 eV off, against 1.03 eV for predicting no change, but among the metal oxides alone it was hardly better than predicting no change. Barriers for electrons failed the same check (1.6 eV off, no better than no change), and oxynitrides, the interface's own dipole and the other properties are unchecked.", "properties": {"barrier for holes": {"bar": "missed, with an error in a change of 0.63 eV, where 0.5 was allowed and predicting no change gives 1.03", "least_change_taken_as_resolved": "0.65 eV"}}, "failed": {"barrier for electrons": "an error in a change of 1.63 eV, against a bar of 0.50 and 1.60 for predicting no change"}}, "known_limit": "Against 12 measured cases on GaN and SiC, ten of this method's conduction edges were within about 0.8 eV, as often high as low. MgO's was about 3 eV too low, and that of an oxide of Al and Ti 1.5 eV too high. So a change in the barrier for electrons between insulators was no better than predicting none.", "caveats": ["By our own rule, a cell is partly crystallised if its cations' strongest Bragg peak is over half a perfect crystal's. Glassy ones have 0.15 to 0.4 of it, and some lie between.", "The hybrid's gaps of these glasses can miss those of real films by about 2 eV either way. Silica's is 9.9 eV against a measured 8.9 (Afanas'ev and Stesmans, 2000), and MgO's barriers on GaN are 2.3 eV for holes and 0.1 for electrons, against a measured 1.2 and 2.8 (Supardan and colleagues, 2019)."], "quench_ps": 13.8, "partly_crystallised": false, "density_g_cm3": 7.716, "optical_permittivity_zz": 5.083, "gap_ev": {"r2scan": 3.268, "hse06": 4.136, "dielectric_dependent_pbe0": 4.46, "dielectric_dependent_pbe0_with_vibrations": 4.281}, "cations": {"La": {"anions_around": 7.667, "median_bond_angstrom": 2.551}, "Ta": {"anions_around": 5.714, "median_bond_angstrom": 1.991}}, "largest_force_left_ev_angstrom": 0.048, "structure_from_learned_potential": {"lattice_angstrom": [[11.292, 0.0, 0.0], [0.0, 11.292, 0.0], [0.0, 0.0, 11.292]], "sites_fractional": [["O", 0.6059, 0.2635, 0.796], ["Ta", 0.0499, 0.7662, 0.8186], ["N", 0.9428, 0.0575, 0.878], ["O", 0.1562, 0.832, 0.2941], ["Ta", 0.5275, 0.4712, 0.3402], ["O", 0.9095, 0.0347, 0.6209], ["N", 0.261, 0.3979, 0.0017], ["Ta", 0.1493, 0.3406, 0.1283], ["O", 0.1757, 0.8139, 0.9411], ["O", 0.5929, 0.478, 0.5036], ["Ta", 0.922, 0.4082, 0.4482], ["O", 0.7703, 0.0729, 0.3128], ["O", 0.4934, 0.3117, 0.3133], ["O", 0.81, 0.5871, 0.1123], ["N", 0.5662, 0.5526, 0.9516], ["Ta", 0.0325, 0.7615, 0.3841], ["Ta", 0.7208, 0.5394, 0.5919], ["Ta", 0.3214, 0.2464, 0.9262], ["N", 0.7131, 0.9449, 0.499], ["Ta", 0.408, 0.4993, 0.0273], ["O", 0.0066, 0.2637, 0.0504], ["O", 0.157, 0.1354, 0.5952], ["O", 0.8691, 0.4528, 0.617], ["La", 0.5229, 0.8257, 0.2531], ["N", 0.222, 0.4717, 0.6059], ["O", 0.2812, 0.2867, 0.4172], ["O", 0.4732, 0.3521, 0.9568], ["O", 0.1156, 0.9817, 0.1007], ["O", 0.4578, 0.0666, 0.1896], ["O", 0.1323, 0.6809, 0.1267], ["O", 0.11, 0.9374, 0.7497], ["N", 0.075, 0.3292, 0.4827], ["Ta", 0.5735, 0.0871, 0.0512], ["N", 0.688, 0.499, 0.7629], ["N", 0.0449, 0.2747, 0.7512], ["N", 0.8244, 0.273, 0.4355], ["O", 0.2586, 0.0767, 0.3529], ["O", 0.9169, 0.437, 0.2839], ["O", 0.4421, 0.509, 0.183], ["Ta", 0.3882, 0.1742, 0.2936], ["Ta", 0.1508, 0.6272, 0.6063], ["Ta", 0.8172, 0.9364, 0.2068], ["La", 0.9402, 0.4467, 0.8349], ["O", 0.7137, 0.9455, 0.7315], ["O", 0.47, 0.8635, 0.4475], ["N", 0.6814, 0.0512, 0.9162], ["Ta", 0.799, 0.917, 0.8948], ["O", 0.7427, 0.7814, 0.2511], ["Ta", 0.7649, 0.6074, 0.2725], ["Ta", 0.1256, 0.1686, 0.4041], ["O", 0.3478, 0.6487, 0.9811], ["O", 0.303, 0.2707, 0.7634], ["O", 0.6915, 0.7783, 0.9029], ["O", 0.297, 0.2464, 0.1678], ["O", 0.9845, 0.0869, 0.425], ["O", 0.44, 0.1288, 0.9523], ["O", 0.7076, 0.1478, 0.6132], ["Ta", 0.5461, 0.9868, 0.5166], ["Ta", 0.8013, 0.8435, 0.618], ["O", 0.6819, 0.4486, 0.261], ["O", 0.0771, 0.5709, 0.4471], ["O", 0.6375, 0.226, 0.0964], ["La", 0.8154, 0.2752, 0.1984], ["O", 0.5006, 0.1093, 0.4218], ["O", 0.8923, 0.0823, 0.1293], ["O", 0.861, 0.8768, 0.0479], ["O", 0.8099, 0.5672, 0.439], ["Ta", 0.171, 0.2986, 0.6504], ["O", 0.464, 0.6965, 0.7701], ["O", 0.6491, 0.9578, 0.1407], ["O", 0.3676, 0.5177, 0.4026], ["O", 0.1838, 0.1583, 0.9575], ["O", 0.1731, 0.4499, 0.2529], ["O", 0.4969, 0.0322, 0.6761], ["Ta", 0.6153, 0.6565, 0.8218], ["N", 0.9776, 0.6647, 0.9333], ["Ta", 0.6379, 0.397, 0.8955], ["O", 0.7872, 0.3741, 0.9574], ["Ta", 0.2187, 0.4456, 0.4185], ["O", 0.3539, 0.8348, 0.1413], ["O", 0.9467, 0.666, 0.2695], ["O", 0.2177, 0.7216, 0.7382], ["O", 0.1601, 0.7612, 0.5073], ["O", 0.0174, 0.6263, 0.7057], ["Ta", 0.8188, 0.1051, 0.4743], ["Ta", 0.0298, 0.0756, 0.7243], ["Ta", 0.9817, 0.6126, 0.0931], ["Ta", 0.1944, 0.8362, 0.1297], ["O", 0.0861, 0.2276, 0.2542], ["Ta", 0.0228, 0.0982, 0.0208], ["O", 0.9416, 0.891, 0.3039], ["O", 0.0361, 0.4656, 0.054], ["N", 0.8993, 0.8356, 0.7733], ["O", 0.416, 0.896, 0.9018], ["O", 0.594, 0.6367, 0.3136], ["Ta", 0.6287, 0.1025, 0.7526], ["O", 0.9256, 0.7922, 0.5134], ["Ta", 0.3349, 0.7697, 0.8664], ["N", 0.7033, 0.7021, 0.6429]]}, "structure_after_r2scan": {"lattice_angstrom": [[11.101, -0.264, -0.356], [-0.264, 11.305, 0.281], [-0.356, 0.281, 11.249]], "sites_fractional": [["O", 0.6022, 0.251, 0.7976], ["Ta", 0.0597, 0.7732, 0.8152], ["N", 0.9327, 0.0505, 0.8742], ["O", 0.1674, 0.8376, 0.2976], ["Ta", 0.5269, 0.4584, 0.3356], ["O", 0.9129, 0.0647, 0.6291], ["N", 0.247, 0.3947, 0.9839], ["Ta", 0.1497, 0.3494, 0.13], ["O", 0.198, 0.824, 0.9453], ["O", 0.5946, 0.4525, 0.5013], ["Ta", 0.9076, 0.4092, 0.4508], ["O", 0.7753, 0.0773, 0.3031], ["O", 0.4863, 0.2942, 0.3155], ["O", 0.8041, 0.6002, 0.1071], ["N", 0.5636, 0.5371, 0.9403], ["Ta", 0.0374, 0.7779, 0.3871], ["Ta", 0.7186, 0.5247, 0.5981], ["Ta", 0.3069, 0.2423, 0.9112], ["N", 0.7142, 0.9403, 0.4861], ["Ta", 0.4046, 0.4885, 0.0159], ["O", 0.0291, 0.2615, 0.0237], ["O", 0.1532, 0.1542, 0.5999], ["O", 0.8685, 0.4438, 0.6223], ["La", 0.5335, 0.8163, 0.2932], ["N", 0.2374, 0.4943, 0.6076], ["O", 0.2751, 0.3099, 0.4422], ["O", 0.4629, 0.339, 0.9591], ["O", 0.1249, 0.9841, 0.0974], ["O", 0.4382, 0.0598, 0.1757], ["O", 0.138, 0.6838, 0.1341], ["O", 0.1129, 0.9457, 0.7532], ["N", 0.0702, 0.3515, 0.4796], ["Ta", 0.5536, 0.0564, 0.0347], ["N", 0.6836, 0.482, 0.7642], ["N", 0.0548, 0.2959, 0.7475], ["N", 0.8106, 0.2716, 0.4307], ["O", 0.2435, 0.096, 0.3596], ["O", 0.9011, 0.4544, 0.2857], ["O", 0.4371, 0.487, 0.1746], ["Ta", 0.3857, 0.1568, 0.2844], ["Ta", 0.166, 0.6473, 0.6134], ["Ta", 0.8136, 0.9421, 0.2047], ["La", 0.9512, 0.4381, 0.848], ["O", 0.7023, 0.9344, 0.7178], ["O", 0.478, 0.8352, 0.4934], ["N", 0.6712, 0.0267, 0.9102], ["Ta", 0.7994, 0.9128, 0.8869], ["O", 0.7474, 0.7806, 0.2578], ["Ta", 0.769, 0.6049, 0.2701], ["Ta", 0.12, 0.1891, 0.4118], ["O", 0.3564, 0.6471, 0.9796], ["O", 0.3179, 0.2817, 0.7522], ["O", 0.7129, 0.7535, 0.8981], ["O", 0.2801, 0.2392, 0.1623], ["O", 0.9834, 0.0914, 0.4288], ["O", 0.4145, 0.1194, 0.9417], ["O", 0.6875, 0.1339, 0.5975], ["Ta", 0.551, 0.974, 0.5351], ["Ta", 0.8007, 0.8331, 0.6134], ["O", 0.6742, 0.4441, 0.2536], ["O", 0.1032, 0.6019, 0.4437], ["O", 0.6291, 0.2006, 0.0695], ["La", 0.8063, 0.2745, 0.1924], ["O", 0.489, 0.0696, 0.4113], ["O", 0.89, 0.0896, 0.1199], ["O", 0.8529, 0.8816, 0.0501], ["O", 0.8088, 0.565, 0.4433], ["Ta", 0.1755, 0.3232, 0.6433], ["O", 0.4728, 0.7213, 0.7777], ["O", 0.636, 0.9502, 0.1517], ["O", 0.3814, 0.5317, 0.3925], ["O", 0.1636, 0.1371, 0.901], ["O", 0.1811, 0.4611, 0.2496], ["O", 0.4823, 0.0283, 0.6823], ["Ta", 0.619, 0.6478, 0.8123], ["N", 0.9897, 0.6737, 0.9373], ["Ta", 0.6326, 0.3813, 0.9026], ["O", 0.7875, 0.3701, 0.9729], ["Ta", 0.2254, 0.4702, 0.4185], ["O", 0.3659, 0.82, 0.1624], ["O", 0.9518, 0.6767, 0.269], ["O", 0.2343, 0.7391, 0.7478], ["O", 0.1534, 0.795, 0.5253], ["O", 0.0322, 0.6312, 0.7085], ["Ta", 0.8166, 0.1031, 0.4739], ["Ta", 0.0456, 0.091, 0.7381], ["Ta", 0.9787, 0.6164, 0.0978], ["Ta", 0.2061, 0.8369, 0.1346], ["O", 0.0656, 0.2481, 0.2553], ["Ta", 0.0209, 0.0941, 0.0177], ["O", 0.9497, 0.9059, 0.3025], ["O", 0.0175, 0.4642, 0.0666], ["N", 0.9023, 0.8344, 0.7658], ["O", 0.4558, 0.897, 0.9507], ["O", 0.5975, 0.6249, 0.3127], ["Ta", 0.6243, 0.0975, 0.749], ["O", 0.9166, 0.7912, 0.5094], ["Ta", 0.3571, 0.7848, 0.8833], ["N", 0.7008, 0.6883, 0.6398]]}, "run_times": ["r²SCAN and HSE06 on the channel's crystal in our DFT code (8 atoms): 8 s on 16 vCPUs (Intel Xeon).", "melt, quench and vibrations of the glass with PET-MAD, 6 runs (99 atoms): 1,148 to 2,768 s each on 4 vCPUs (AMD EPYC, Intel Xeon).", "r²SCAN relaxation of the glass in our DFT code, 6 runs (99 atoms): 206 to 653 s each on 16 vCPUs (AMD EPYC, Intel Xeon).", "levels of the glass in our DFT code, once with HSE06 and twice with dielectric-dependent PBE0, 6 runs (99 atoms): 255 to 843 s each on 16 vCPUs (AMD EPYC).", "melt and quench of the insulator on the channel with PET-MAD, 10 runs (271 atoms): 678 to 1,965 s each on 16 vCPUs (AMD EPYC, Intel Xeon).", "r²SCAN relaxation of the stack in our DFT code, 10 runs (367 atoms): 216 to 543 s each on 16 vCPUs (AMD EPYC, Intel Xeon)."]}